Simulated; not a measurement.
{"formula": "C16H13BrFN3O2S", "space_group": "P-1", "property": "spin–orbit splittings at the band edges", "method": {"name": "r²SCAN with spin–orbit coupling", "program": "dft", "known_error": "In our tests on 11 semiconductors with no atom heavier than tellurium, r²SCAN's split-off energies were typically 5% under the measured ones (in Carrier and Wei, arXiv:cond-mat/0403409), while its gaps are usually too narrow, and its spin splittings have had only one test against measurement (Sakano et al., arXiv:1205.3005)."}, "notes": ["The bands, and so the gap, were made self-consistent with spin–orbit coupling, with no atom moved.", "The crystal has an inversion, which with time reversal keeps every level twofold, so no band's spins are split.", "Coordinates of k are in the reciprocal axes of the conventional cell.", "The remaining notes are on the crystal's structure and ground state.", "In a crystal of molecules, the gap in r²SCAN+rVV10 was typically 35 to 45% narrower than by G₀W₀ in our tests."], "structure": {"cell": {"a": 7.508, "b": 8.956, "c": 13.448, "alpha": 104.37, "beta": 89.67, "gamma": 113.17}, "sites": [["C", "2i", 0.0038, 0.3109, 0.2435], ["C", "2i", 0.0345, 0.5992, 0.2789], ["C", "2i", 0.0459, 0.4318, 0.8205], ["C", "2i", 0.0617, 0.472, 0.3116], ["C", "2i", 0.0783, 0.722, 0.8556], ["C", "2i", 0.1005, 0.5923, 0.8854], ["C", "2i", 0.151, 0.5131, 0.4152], ["C", "2i", 0.3323, 0.2115, 0.515], ["C", "2i", 0.3464, 0.3783, 0.5812], ["C", "2i", 0.3975, 0.4493, 0.1071], ["C", "2i", 0.4329, 0.3424, 0.1557], ["C", "2i", 0.4336, 0.4338, 0.6878], ["C", "2i", 0.4478, 0.6156, 0.161], ["C", "2i", 0.4708, 0.3238, 0.7361], ["C", "2i", 0.4775, 0.0486, 0.7347], ["C", "2i", 0.4832, 0.6013, 0.7441], ["H", "2i", 0.0246, 0.213, 0.2695], ["H", "2i", 0.0755, 0.7227, 0.3325], ["H", "2i", 0.0685, 0.3353, 0.8471], ["H", "2i", 0.1234, 0.8451, 0.9099], ["H", "2i", 0.1756, 0.6361, 0.4666], ["H", "2i", 0.2254, 0.1663, 0.4481], ["H", "2i", 0.3307, 0.4042, 0.0283], ["H", "2i", 0.3672, 0.8955, 0.2397], ["H", "2i", 0.3946, 0.0303, 0.801], ["H", "2i", 0.4193, 0.6975, 0.1224], ["H", "2i", 0.4741, 0.2175, 0.491], ["H", "2i", 0.4413, 0.9269, 0.6794], ["H", "2i", 0.4538, 0.6833, 0.706], ["O", "2i", 0.0717, 0.0524, 0.6243], ["O", "2i", 0.2699, 0.9078, 0.5312], ["N", "2i", 0.2039, 0.41, 0.4463], ["N", "2i", 0.2852, 0.4746, 0.5472], ["N", "2i", 0.434, 0.1569, 0.6825], ["S", "2i", 0.2545, 0.0612, 0.5861], ["Br", "2i", 0.3615, 0.1133, 0.0814], ["F", "2i", 0.1813, 0.6253, 0.9821]], "relaxed_in": "r²SCAN+rVV10", "starting_structure": "a measured one from the Crystallography Open Database"}, "values": {"r²SCAN_gap_without_the_coupling_eV": 2.25, "r²SCAN_gap_with_the_coupling_eV": 2.25, "valence_top_at": "near k = (0.04, 0.42, −0.25)", "conduction_bottom_at": "zone-boundary point k = (0.5, 0, 0)", "valence_spin_splitting_meV": 0, "valence_spin_splitting_coefficient_α_eV_Å": 0, "conduction_spin_splitting_meV": 0, "conduction_spin_splitting_coefficient_α_eV_Å": 0}, "ground_state": {"method": "r²SCAN+rVV10", "program": "dft", "energy_above_hull_meV_per_atom": 343, "magnetic_order": "none"}, "notes_on_the_results": {"notes": ["Without the coupling, neither edge is a threefold level that lies clear of the other bands, so no split-off energy is given.", "The remaining notes are on the crystal's structure and ground state.", "Its volume ends 5% smaller than in the measured structure from which it began. The calculation leaves out thermal and zero-point expansion."]}, "run_times": {"this_property": ["r²SCAN single point, 2 runs (74 atoms): 8 s (18 k-points) and 19 s (60 k-points) on 16 vCPUs (AMD EPYC).", "r²SCAN single point with band energies, 2 runs (74 atoms, 18 k-points): 61 s (bands at 66 k-points) and 63 s (bands at 53 k-points) on 16 vCPUs (Intel Xeon).", "r²SCAN+SOC single point with band energies (74 atoms, 18 k-points, with a search for the band edges over many further k-points): 51 s on 16 vCPUs (Intel Xeon).", "Together these used 54 vCPU-minutes."]}}